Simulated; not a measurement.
{"molecule": "GeMe3(iPr)", "what": "The cross section and rate for the ionisation of isopropyltrimethylgermane by electrons, with its polarisability, in the gas", "formula": "C6H16Ge", "ligands": {"Me": "methyl", "iPr": "isopropyl"}, "about": "Each species is calculated as one molecule in vacuum, in its lowest form found. Molecules are chosen to fill series, and some have never been made.", "series": ["The ions of MMe3(iPr), in the gas", "The ions of Ge(iPr)X3, in the gas", "The ions of GeMe3X, in the gas"], "method": {"structure": "The lowest form found of the neutral, a singlet, from starts that the learned potential OrbMol-v2 proposed. It was relaxed in ωB97X-D3(BJ), in PySCF.", "cross_section": "The binary-encounter-Bethe (BEB) model of Kim and Rudd (Phys. Rev. A 50, 3954), a formula with no fitted constant, on the binding and kinetic energies of Hartree–Fock orbitals from PySCF 2.15.1. Those are in def2-TZVP. The level with the largest share (98%) of the orbital that ωB97X-D3(BJ)'s ion lacks is moved to ωB97M-V's vertical ionisation energy, as is any that lies above that, and the others keep Hartree–Fock's energies, which are often too deep. The rates depend strongly on those levels, so they're rougher than the peak. It's the total over all the ions that a collision gives, but leaves out excitation followed by autoionisation. Orbitals of like energies are listed together. Atoms beyond Ne have that basis uncontracted, and SBKJC core potentials, after Huo and Kim (Chem. Phys. Lett. 319, 576). Ionisation from those cores is left out.", "on_G₀W₀'s_levels": "The same sum, on ωB97X-D3(BJ)'s orbitals in that basis, with their binding energies from PySCF's G₀W₀ (density-fitted, by analytic continuation), and with no level moved. Each estimates a band of the photoelectron spectrum, without spin–orbit coupling, though beyond about 20 eV a real band often breaks up into satellites. Levels that DFT puts deeper than 40 eV only keep DFT's energies, and are marked so. A level's make-up is Löwdin's, in the free atoms' orbitals.", "dipole_and_polarisability": "ωB97M-V without its VV10 term, in PySCF, with all electrons in x2c-TZVPPall and diffuse functions. The polarisability is the electronic part alone, from the dipole in small static fields."}, "checks_against_measurements": ["On 13 measured peak cross sections of main-group molecules (etchants, CO2 and halides of Si, Ga, Ge and Sn), BEB on Hartree–Fock's levels is off by a mean of 1.54 Å² (20.6%), and it misses the limits that were set beforehand (20% in values, 50% in their differences, and 85% of those with the right sign). Its mean signed error is -9.8%, and its largest is 3.71 Å². Its differences between related molecules are 38% off, and 10 of the 11 that are clearly not zero have the right sign. On those 13, BEB on G₀W₀'s levels is off by 22.7%, and misses the limits too. On 7 more (alcohols, oxides of nitrogen and C2H2), which are too few to judge, the two are off by 12.5% and 20.6%, or 16.1% and 19.5% with a rough value for SiMe4.", "The rates, and the cross sections away from the peak, aren't checked.", "On 240 measured photoelectron bands up to 20 eV, of 50 small closed-shell molecules with no metal (matched in order), G₀W₀ is off by a mean of 0.24 eV (1.6%) and at most 1.0 eV, which passes the limit of 3% that was set beforehand. On 58 measured first bands of closed shells, many with heavy atoms, G₀W₀ is off by a mean of 0.15 eV (1.3%) and at most 0.5 eV, which passes the limit of 3% that was set beforehand. Radicals' aren't checked.", "On 16 measured polarisabilities (of hydrides, halides, three metallocenes and OsO4), ωB97M-V is off by a mean of 0.31 Å³ (3.6%), which passes the limit of 6% that was set beforehand, as do its trends. It had no case like this one, so this counts as unchecked."], "vertical_ionisation_energy_eV": {"ωB97M-V": 9.24, "PBE0-D3(BJ)": 9.02, "r²SCAN-D4": 8.87, "B2GP-PLYP-D3(BJ)": 9.22, "CCSD(T)": 9.37}, "Hartree–Fock_orbitals_[binding_eV,kinetic_eV,electrons]": [[10.2, 29.4, 2, "moved to the ionisation energy"], [11.0, 27.8, 4], [12.9, 29.6, 2], [13.0, 33.1, 2], [14.4, 26.9, 6], [14.7, 25.7, 4], [15.1, 24.9, 6], [15.8, 22.3, 2], [16.5, 25.0, 2], [17.6, 20.8, 2], [21.4, 32.0, 2], [24.9, 33.5, 6], [25.9, 28.9, 2], [28.5, 33.3, 2], [305.0, 435.9, 12]], "BEB_cross_section_Å²": {"10 eV": 0.127, "12 eV": 0.689, "15 eV": 2.27, "20 eV": 7.04, "30 eV": 13.9, "50 eV": 19.4, "70 eV": 20.4, "100 eV": 19.7, "200 eV": 15.4, "500 eV": 8.86, "1000 eV": 5.33}, "its_peak": {"eV": 72, "Å²": 20.4}, "BEB_rate_coefficient_for_Maxwellian_electrons_m³_per_s": {"kT = 2 eV": {"value": 4.2e-16, "with_the_methods'_highest_and_lowest_ionisation_energies": [4e-16, 4.8e-16]}, "kT = 3 eV": {"value": 3.6e-15, "with_the_methods'_highest_and_lowest_ionisation_energies": [3.5e-15, 3.8e-15]}, "kT = 5 eV": {"value": 2.5e-14, "with_the_methods'_highest_and_lowest_ionisation_energies": [2.5e-14, 2.6e-14]}, "kT = 10 eV": {"value": 1.4e-13, "with_the_methods'_highest_and_lowest_ionisation_energies": [1.4e-13, 1.4e-13]}}, "on_G₀W₀'s_levels": {"G₀W₀_levels_[binding_eV,kinetic_eV,electrons,make-up]": [[9.6, 30.1, 2, "61% C 2p"], [10.4, 28.6, 4, "68% C 2p"], [12.1, 30.1, 2, "57% C 2p, 39% H 1s"], [12.1, 33.5, 2, "72% C 2p, 25% H 1s"], [13.6, 27.3, 8, "60% C 2p, 38% H 1s"], [14.0, 26.0, 4, "61% C 2p, 35% H 1s"], [14.3, 24.8, 4, "61% C 2p, 32% H 1s"], [14.8, 22.6, 2, "60% C 2p, 26% H 1s"], [15.3, 25.6, 2, "67% C 2p, 26% H 1s"], [16.2, 21.7, 2, "59% C 2p"], [19.1, 32.5, 2, "32% C 2s, 30% H 1s"], [22.0, 34.3, 6, "50% C 2s, 37% H 1s"], [22.7, 29.0, 2, "49% C 2s, 32% H 1s"], [24.6, 33.6, 2, "62% C 2s, 23% H 1s"], [279.1, 435.5, 12, "99% C 1s", "DFT's"]], "BEB_cross_section_Å²": {"10 eV": 0.064, "12 eV": 0.793, "15 eV": 3.07, "20 eV": 8.53, "30 eV": 16.1, "50 eV": 21.8, "70 eV": 22.7, "100 eV": 21.7, "200 eV": 16.8, "500 eV": 9.61, "1000 eV": 5.77}, "its_peak": {"eV": 69, "Å²": 22.7}, "BEB_rate_coefficient_for_Maxwellian_electrons_m³_per_s": {"kT = 2 eV": 5e-16, "kT = 3 eV": 4.4e-15, "kT = 5 eV": 3e-14, "kT = 10 eV": 1.6e-13}, "agreement": "Its first level, at 9.57 eV, is 4% above ωB97M-V's vertical ionisation energy. Its peak is 11% above that on Hartree–Fock's levels, and its rate at kT = 3 eV is 22% above theirs."}, "in_ωB97M-V": {"dipole_moment_D": 0.13, "mean_polarisability_Å³": 15.9}, "atoms_in_ωB97X-D3(BJ)_Å": "Ge 0.000 0.000 0.000; C -1.468 1.287 -0.095; H -2.225 1.074 0.675; H -1.960 1.254 -1.079; H -1.095 2.310 0.065; C 0.915 0.193 1.717; H 0.239 -0.054 2.550; H 1.264 1.228 1.854; H 1.790 -0.472 1.776; C 1.264 0.353 -1.450; H 2.111 -0.349 -1.414; H 0.776 0.256 -2.431; H 1.665 1.375 -1.367; C 0.410 -2.864 -0.047; C -0.710 -1.826 -0.170; C -1.493 -1.993 -1.475; H 0.014 -3.893 -0.112; H 0.950 -2.776 0.909; H 1.150 -2.749 -0.858; H -1.407 -1.960 0.677; H -1.917 -3.009 -1.564; H -2.327 -1.277 -1.549; H -0.842 -1.835 -2.352", "run_times": ["ωB97X-D3(BJ) relaxations of a neutral species, with its vibrations, and its single points in four functionals and with spin–orbit coupling, and its ions at that structure, its Hartree–Fock orbitals and its dipole in small fields, in PySCF (23 atoms): 731 s on 8 vCPUs (AMD EPYC).", "ωB97X-D3(BJ) single points of a neutral and its cation, with the neutral's Hartree–Fock orbitals and G0W0 levels, in PySCF (23 atoms): 127 s on 8 vCPUs (Intel Xeon)."]}